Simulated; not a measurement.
{"formula": "HfRh3", "space_group": "Pm-3m", "property": "sound speeds, the Debye temperature, and rough estimates of the thermal conductivity", "method": {"name": "Christoffel's equation for sound, starting from the crystal as relaxed in vdW-DF2", "program": "VASP 6.6.1", "run_in": "vdW-DF2", "by_quantity": ["Debye temperature, longitudinal speed of sound, transverse speed of sound: vdW-DF2, from the elastic constants"], "in_general": "The elastic constants, from strained cells in the ground state's own method, give the speeds and the Debye temperature. Cahill's model gives the conductivity of a glass, and Slack's formula a rough one for the crystal, with no scattering calculated and the anharmonicity guessed from Poisson's ratio. In our test on 51 measured crystals, with r²SCAN's elastic constants, Slack's was typically off by a factor of 2.6, either way. The ground state's own program gives the stresses. Our own scripts fit the elastic constants to them, and apply the published formulas."}, "structure": {"cell": {"a": 4.046}, "sites": [["Hf", "1a", 0, 0, 0], ["Rh", "3c", 0, 0.5, 0.5]], "relaxed_in": "vdW-DF2", "starting_structure": "a measured one from the Crystallography Open Database"}, "values": {"longitudinal_sound_speed_of_a_polycrystal_in_km/s": 4.96, "shear_sound_speed_of_a_polycrystal_in_km/s": 2.72, "Debye_mean_of_the_sound_speeds_in_km/s": 3.02, "highest_sound_speed_in_any_direction_in_km/s": 5.23, "lowest_sound_speed_in_any_direction_in_km/s": 2.27, "acoustic_impedance_of_a_polycrystal_in_MRayl": 60.6, "Debye_temperature_from_the_elastic_constants_in_K": 352, "least_lattice_thermal_conductivity_at_300_K_by_Cahill's_model_in_W/(m_K)": 0.81, "lattice_thermal_conductivity_at_300_K_by_Slack's_formula_in_W/(m_K)": null}, "notes_on_the_results": {"notes": ["Sound, from the elastic constants by VASP's vdW-DF2: in a polycrystal 4.96 km/s lengthwise and 2.72 in shear, from a bulk modulus of 180 GPa, a shear modulus of 90.6 GPa and a density of 12.22 g/cm³. Its acoustic impedance is 60.6 MRayl.", "The three waves' speeds in km/s are 4.65, 3.08 and 3.08 along a. Over all directions they range from 2.27 to 5.23.", "Debye temperature: 352 K, from a mean speed of 3.02 km/s, which is over the single crystal's directions and weights the slowest waves most.", "Cahill's model gives 0.81 W/(m K) at 300 K for the conductivity that its lattice would have as a glass, which is roughly the least that it could have.", "In vdW-DF2 it is a metal, whose electrons carry and scatter heat, so Slack's estimate is left out."]}, "run_times": {"this_calculation": ["The learned potential PET-OMat, finite-difference Hessian to precondition DFT's relaxation, 2 runs (4 atoms): 1 s each on 4 vCPUs (AMD EPYC).", "VASP, vdW-DF2 relaxation in a fixed cell for the elastic constants, 2 runs (4 atoms, 18×18×18 k-mesh, 1 step): 4.3 to 7.0 min each on 16 vCPUs (AMD EPYC).", "Together these used 3.0 vCPU-hours."]}}